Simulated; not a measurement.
{"formula": "Tm6ReO12", "space_group": "R-3", "property": "orbital make-up of the electronic states", "method": {"name": "r²SCAN, with Löwdin's projections of the states", "program": "our DFT code", "known_error": "In our tests on 61 crystals, our DFT code and VASP agreed within 0.05 eV on a centre and 1 point on a share nine times in ten, but another choice of orbitals often changes a share by 10 to 60% of itself, and typically moves a centre by 0.1 eV, or by 0.3 for an early metal's d and 0.7 for a metal's p."}, "notes": ["Our DFT code projects the states on free atoms' orbitals, made orthogonal by Löwdin's method, and our own script averages over energy, so counts and shares are approximate.", "A shell's centre is the mean energy of the middle 80% of its filled states, over all its element's atoms, and its marks are the means around their 10% and 90% points. Its count includes its share of the bonds, so a formally empty shell has one too.", "What a shell has below the lowest energy that is counted, as in the 2s bands of N, O and F, is left out, so its count can be short.", "Energies are from the valence-band top, and states are counted down to −12 eV. A shell may have gaps between its marks, so its centre is a mean and needn't be a level. Weight in a distant band can pull a mark far out, and the centre too.", "The shares of the highest filled and the lowest empty state are means over any states that are degenerate with them. Those within 0.3 eV can differ, since a flatter band nearby can outweigh that state.", "The rest of the states lies in shells that aren't named, such as most elements' outer s, or in no orbital, as between the atoms. Most metals' empty p shells aren't projected on, so their neighbours' counts and shares take in part of that weight.", "The d shell of Tm is wide enough to take in part of the neighbours' states, so its weight in the filled states can be too high.", "These states are calculated without spin–orbit coupling, which would split Re 5d.", "The remaining notes are on the crystal's structure and ground state.", "Tm is calculated as trivalent, with its 4f electrons held in the core, so their moment and levels are left out. Its PAW file is pslibrary's, regenerated with an added f projector that was set by agreement with VASP.", "Tm's empty 4f level may really lie below the conduction band, and narrow the gap.", "The ground state's values with spin–orbit coupling are our DFT code's without it, plus the changes that VASP finds in r²SCAN, since our DFT code can't add it with our PAW files that hold 4f electrons in the core.", "The magnetic orders were compared without spin–orbit coupling, which is strong on Re, and can change which is lowest.", "r²SCAN can choose the wrong magnetic order, or give one to a crystal that really has none."], "caution": "The crystal's structure or ground state is in some doubt; see the notes after the results.", "structure": {"cell": {"a": 9.605, "c": 9.116}, "sites": [["Tm", "18f", 0.0405, 0.2536, 0.6433], ["Re", "3a", 0, 0, 0], ["O", "18f", 0.0315, 0.2221, 0.3992], ["O", "18f", 0.0368, 0.1863, 0.8882]], "relaxed_in": "r²SCAN", "starting_structure": "a measured one from the Crystallography Open Database"}, "values": {"filled_shells": {"Tm 5d": {"electrons_per_atom": 1.2, "centre_eV": -4.2, "lower_mark_eV": -6.0, "upper_mark_eV": -2.8}, "Re 5d": {"electrons_per_atom": 4.0, "centre_eV": -5.97, "lower_mark_eV": -7.1, "upper_mark_eV": -0.8}, "O 2p": {"electrons_per_atom": 4.9, "centre_eV": -3.75, "lower_mark_eV": -6.1, "upper_mark_eV": -2.3}}, "shares_within_0.3_eV_of_the_valence_band_top_percent": {"Re 5d": 54, "O 2p": 38, "Tm 5d": 4, "the rest": 4}, "shares_within_0.3_eV_of_the_conduction_band_bottom_percent": {"Re 5d": 58, "O 2p": 34, "Tm 5d": 5, "the rest": 4}, "shares_of_the_highest_filled_state_percent": {"Re 5d": 53, "O 2p": 40, "Tm 5d": 4, "the rest": 4}, "shares_of_the_lowest_empty_state_percent": {"Re 5d": 60, "O 2p": 30, "Tm 5d": 7, "the rest": 3}, "other_spins_edge_below_the_valence_band_top_eV": 1.82, "other_spins_edge_above_the_conduction_band_bottom_eV": 0.33, "top_and_bottom_have_opposite_spins": false}, "ground_state": {"method": "r²SCAN", "program": "our DFT code", "energy_above_hull_meV_per_atom": 0, "magnetic_order_without_4f_moments": "ferromagnetic", "kind_of_order_is_decided_in_this_method": false}, "notes_on_the_results": {"notes": ["The remaining notes are on the crystal's structure and ground state.", "The magnetic order is undecided, since the lowest states are too close to rank with confidence.", "Without a U, the gap in r²SCAN of a compound with moments on an open d shell can be several times too narrow."]}, "run_times": {"this_property": ["Our DFT code, r²SCAN single point with density of states (19 atoms, 5×5×5 k-mesh, 9×9×9 k-mesh for the density of states, spin-polarised): 49 s on 16 vCPUs (AMD EPYC)."]}}